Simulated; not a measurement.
{"material": "amorphous SiO₂/largely crystalline HfO₂ with an oxide layer of 75% Rb and 25% U", "family": "dipole layers between amorphous silica and largely crystalline hafnia", "design": {"dopant": "Rb", "codopant": "U", "share": 25}, "added_cations_1e14_per_cm2": {"Rb": 5.44, "U": 1.81}, "method": "Learned potentials made this structure. NEP89 quenched the two films, and PET-MAD relaxed them, and then, with every mass set to 25 u, melted the middle of the stack at 5000 K, held it at 3200 K for 4.5 ps, cooled it to 1400 K in 9 ps and then to 100 K, and relaxed it. r²SCAN at 500 eV (PAW, Γ point, dipole correction) then relaxed it for up to 12 steps, towards 0.12 eV/Å. Atoms tagged 0 stayed where the potentials put them, and those tagged 2 moved as one body. The undoped stacks' and crystalline oxides' values were calculated beforehand in the DFT code, with the same PAW files. A threshold shift is the vacuum step of a blank, which is the same stack with a layer of HfO₂, less this stack's.", "check_against_measurements": "This method missed its check: for six elements, differences between mean shifts were 0.32 V off, where 0.25 was allowed and predicting no change gives 0.44. That supports a large change's direction, and not its size. The other quantities are unchecked. No measured shift was compared for Rb. No measured shift was compared for U.", "limits": "There is no silicon channel, gate metal or fixed charge, and the layer was put at the interface by hand. The potentials have no explicit long-range electrostatics. PET-MAD's energies favour large dipoles more than r²SCAN's do, so it probably exaggerates differences between layers. The slab's free faces can set its gap. The melt's height is fixed by an assumed volume for each oxide, which the added thickness mostly repeats.", "note": "This is one small glass. Its step scatters from glass to glass by 0.6 to 1.2 V, depending on the layer, so only the mean of many is a prediction. A state's shares are as the DFT code divides it among the atoms, and another division would give other shares.", "zero_of_the_shifts": "The blank only adds HfO₂ to HfO₂, which should shift nothing, yet its vacuum step lies 0.26 ± 0.05 V from that of the stack with no layer, for an unknown cause. So the zero of these shifts is unsure by about that much, and those from the blank were mostly more negative than the measured ones.", "threshold_shift_of_all_cells_V": {"mean": -1.321, "standard_error": 0.109, "cells": 113, "mean_from_the_stack_with_no_layer": -1.048}, "r2SCAN": {"vacuum_step_hafnia_less_silica_eV": -0.377, "slab_gap_eV": 1.97, "highest_filled_state_shares": {"O": 0.86, "Si": 0.0, "Hf": 0.03, "U": 0.1, "Rb": 0.0}, "lowest_empty_state_shares": {"O": 0.11, "Si": 0.0, "Hf": 0.01, "U": 0.88, "Rb": 0.0}, "threshold_shift_V": -1.528, "largest_force_left_eV_per_angstrom": 0.065, "dopants": {"Rb": {"effective_coordination_number": 5.27, "oxygen_bond_angstrom": 2.891, "share_of_its_oxygens_on_Si": 0.66, "share_of_its_oxygens_on_Hf": 0.34}, "U": {"effective_coordination_number": 3.89, "oxygen_bond_angstrom": 2.008, "share_of_its_oxygens_on_Si": 0.4, "share_of_its_oxygens_on_Hf": 0.5}}, "Si_O_Si_bridges": 45, "oxygens_on_one_Si": 7, "O_O_bonds": 0}, "structure_from_the_learned_potentials": {"cell_angstrom": [10.5, 10.5, 30.0], "elements": "O O O O O Si O Si O O O O Si O Si O Si O Si O O O O Si O Si Si Si O Si O O O Si O Si Si O Si Si O O Si O O Si O Si O O O O O O O Si Si O O O O Si O O O O O O Si O O Si O Hf O O O O Hf Hf O O Hf O O Hf O O Hf O Hf O O O O O Hf O Hf O O O O O O O Hf O O O Hf Hf Hf O O Hf O Hf Hf O O O Hf Hf Hf O O O O O O Hf Hf Hf O O Hf O O O O O O Hf O O U O Rb O O O O Rb Rb Rb Rb Rb O O U", "tags": "00010111010101100110000000010110111000000010110111001100010111111011110112222121121122112121222212112222122121122112121222111122211211121111121211111111111111111", "positions_angstrom": [[1.98, 3.914, 8.089], [7.871, 2.614, 8.207], [5.545, 5.747, 6.711], [3.54, 4.962, 10.831], [4.013, 0.08, 6.131], [0.607, 1.874, 13.348], [4.919, 5.876, 12.924], [0.785, 4.842, 12.022], [9.98, 6.447, 5.329], [1.927, 2.733, 17.275], [4.756, 4.007, 8.479], [4.22, 10.057, 12.828], [0.583, 4.335, 8.819], [5.346, 8.743, 10.685], [3.525, 6.028, 12.082], [0.914, 9.46, 9.068], [7.845, 2.907, 6.592], [0.845, 3.327, 12.58], [2.579, 9.61, 9.165], [8.814, 4.104, 6.071], [8.344, 1.584, 5.756], [6.611, 7.559, 8.388], [1.002, 4.284, 5.675], [5.262, 9.753, 6.747], [1.362, 9.98, 6.555], [8.335, 0.04, 6.279], [10.143, 5.045, 6.17], [8.498, 0.736, 11.822], [5.351, 8.254, 6.124], [6.359, 5.471, 13.645], [2.944, 9.941, 10.7], [2.798, 0.661, 8.382], [7.653, 6.445, 13.36], [4.035, 9.07, 11.564], [0.77, 1.724, 14.945], [9.176, 7.733, 5.968], [5.084, 4.227, 6.909], [10.095, 8.07, 7.264], [2.203, 3.553, 6.501], [0.196, 9.522, 7.62], [6.27, 3.27, 6.341], [4.989, 9.603, 8.334], [3.082, 0.408, 13.668], [9.394, 0.018, 7.534], [8.899, 1.094, 10.244], [7.026, 3.283, 11.614], [2.123, 1.965, 6.196], [4.864, 4.86, 9.867], [7.127, 1.709, 12.009], [8.318, 3.608, 10.657], [6.756, 10.362, 6.618], [8.835, 9.25, 5.35], [5.119, 6.419, 9.72], [3.333, 7.649, 11.96], [10.26, 2.956, 8.991], [2.582, 0.539, 6.783], [6.294, 7.138, 6.841], [3.307, 8.135, 8.938], [7.734, 7.048, 6.16], [6.093, 5.324, 15.191], [0.799, 4.895, 10.352], [9.184, 6.028, 13.909], [6.862, 4.046, 13.018], [9.984, 5.698, 12.482], [1.809, 0.897, 12.701], [10.331, 5.324, 7.772], [5.785, 3.818, 10.717], [2.079, 5.607, 12.704], [8.812, 2.521, 9.522], [3.616, 1.688, 14.452], [3.7, 4.014, 6.093], [5.082, 8.076, 9.172], [9.163, 4.768, 14.911], [1.677, 7.524, 23.143], [5.175, 0.841, 24.671], [10.427, 1.154, 22.844], [5.174, 3.648, 24.609], [1.65, 7.268, 20.996], [8.678, 2.274, 23.138], [5.177, 2.824, 19.054], [10.388, 1.99, 19.133], [1.675, 0.841, 24.666], [3.232, 5.833, 20.649], [8.946, 10.043, 20.083], [5.178, 8.901, 24.617], [5.178, 7.525, 23.147], [3.77, 9.325, 19.618], [7.086, 1.685, 18.852], [3.428, 10.19, 24.242], [1.445, 9.987, 20.427], [10.429, 10.192, 24.24], [9.947, 7.149, 14.774], [3.426, 1.155, 22.851], [8.677, 6.088, 24.668], [5.172, 6.087, 24.67], [6.931, 8.933, 22.666], [1.697, 3.206, 19.312], [10.427, 6.407, 22.849], [8.649, 3.224, 19.203], [3.326, 1.687, 19.107], [1.675, 6.088, 24.664], [3.426, 6.408, 22.848], [1.673, 3.648, 24.603], [6.926, 6.409, 22.855], [5.212, 1.374, 20.934], [3.42, 3.678, 22.653], [10.424, 4.937, 24.233], [6.424, 9.408, 19.374], [10.426, 8.928, 22.662], [5.392, 7.254, 17.182], [10.406, 6.065, 20.32], [3.423, 4.938, 24.235], [5.176, 2.273, 23.142], [1.195, 5.374, 16.328], [0.239, 7.223, 18.668], [6.928, 10.191, 24.247], [6.536, 3.912, 20.006], [1.676, 2.273, 23.135], [7.132, 0.404, 20.396], [1.68, 8.899, 24.612], [8.676, 3.649, 24.607], [10.422, 3.679, 22.65], [1.877, 8.505, 19.107], [6.506, 5.509, 17.163], [10.349, 0.714, 20.685], [0.019, 4.53, 18.681], [6.925, 3.682, 22.656], [6.927, 1.159, 22.857], [8.678, 8.9, 24.62], [3.267, 6.921, 18.97], [1.615, 9.75, 17.56], [6.925, 4.938, 24.24], [7.13, 5.662, 20.831], [3.32, 0.485, 20.647], [6.766, 6.405, 19.064], [8.682, 0.842, 24.668], [5.259, 7.87, 19.04], [1.711, 1.973, 21.044], [5.146, 6.783, 21.006], [4.157, 0.607, 16.856], [8.625, 1.933, 21.061], [3.436, 8.931, 22.661], [8.374, 6.692, 16.942], [8.678, 7.527, 23.148], [8.162, 4.22, 17.536], [5.39, 3.863, 17.428], [2.414, 1.018, 16.375], [8.686, 7.054, 21.077], [0.431, 8.812, 12.814], [8.886, 4.656, 20.573], [1.481, 4.778, 20.683], [8.381, 9.71, 12.079], [3.67, 4.142, 19.649], [6.274, 2.189, 15.26], [3.266, 7.245, 15.532], [3.047, 2.244, 10.593], [9.069, 9.458, 17.335], [8.185, 7.488, 10.668], [9.657, 1.393, 12.81], [2.466, 9.916, 14.796], [9.984, 5.742, 16.747]]}, "structure_after_r2SCAN": {"cell_angstrom": [10.5, 10.5, 30.0], "elements": "O O O O O Si O Si O O O O Si O Si O Si O Si O O O O Si O Si Si Si O Si O O O Si O Si Si O Si Si O O Si O O Si O Si O O O O O O O Si Si O O O O Si O O O O O O Si O O Si O Hf O O O O Hf Hf O O Hf O O Hf O O Hf O Hf O O O O O Hf O Hf O O O O O O O Hf O O O Hf Hf Hf O O Hf O Hf Hf O O O Hf Hf Hf O O O O O O Hf Hf Hf O O Hf O O O O O O Hf O O U O Rb O O O O Rb Rb Rb Rb Rb O O U", "tags": "00010111010101100110000000010110111000000010110111001100010111111011110112222121121122112121222212112222122121122112121222111122211211121111121211111111111111111", "positions_angstrom": [[1.98, 3.914, 8.089], [7.871, 2.614, 8.207], [5.545, 5.747, 6.711], [3.415, 4.969, 10.707], [4.013, 0.08, 6.131], [0.454, 1.817, 13.274], [4.797, 5.822, 12.76], [0.671, 4.787, 11.996], [9.98, 6.447, 5.329], [1.27, 2.798, 17.225], [4.756, 4.007, 8.479], [4.02, 9.95, 12.932], [0.583, 4.335, 8.819], [5.255, 8.734, 10.732], [3.386, 6.0, 11.988], [0.914, 9.46, 9.068], [7.845, 2.907, 6.592], [0.728, 3.245, 12.478], [2.566, 9.622, 9.166], [8.814, 4.104, 6.071], [8.344, 1.584, 5.756], [6.611, 7.559, 8.388], [1.002, 4.284, 5.675], [5.262, 9.753, 6.747], [1.362, 9.98, 6.555], [8.335, 0.04, 6.279], [10.143, 5.045, 6.17], [8.368, 0.682, 11.729], [5.351, 8.254, 6.124], [6.168, 5.408, 13.573], [2.914, 9.961, 10.699], [2.798, 0.661, 8.382], [7.472, 6.345, 13.237], [3.921, 9.038, 11.599], [0.555, 1.737, 14.872], [9.176, 7.733, 5.968], [5.084, 4.227, 6.909], [10.095, 8.07, 7.264], [2.203, 3.553, 6.501], [0.196, 9.522, 7.62], [6.27, 3.27, 6.341], [4.989, 9.603, 8.334], [2.907, 0.353, 13.765], [9.394, 0.018, 7.534], [8.865, 1.08, 10.196], [6.934, 3.248, 11.599], [2.123, 1.965, 6.196], [4.807, 4.881, 9.846], [6.998, 1.654, 11.887], [8.26, 3.585, 10.676], [6.756, 10.362, 6.618], [8.835, 9.25, 5.35], [5.087, 6.436, 9.709], [3.171, 7.614, 11.898], [10.26, 2.956, 8.991], [2.582, 0.539, 6.783], [6.294, 7.138, 6.841], [3.292, 8.155, 8.92], [7.734, 7.048, 6.16], [5.764, 5.368, 15.093], [0.715, 4.924, 10.341], [8.962, 5.9, 13.86], [6.687, 3.941, 13.033], [9.867, 5.612, 12.488], [1.661, 0.798, 12.728], [10.331, 5.324, 7.772], [5.716, 3.853, 10.715], [1.984, 5.519, 12.67], [8.803, 2.528, 9.525], [3.42, 1.669, 14.492], [3.7, 4.014, 6.093], [5.057, 8.092, 9.192], [8.855, 4.65, 14.854], [0.835, 7.636, 23.063], [4.332, 0.953, 24.591], [9.584, 1.266, 22.764], [4.331, 3.76, 24.529], [0.851, 7.355, 20.911], [7.835, 2.386, 23.058], [4.314, 2.862, 18.801], [9.548, 2.05, 19.06], [0.832, 0.953, 24.586], [2.42, 5.877, 20.567], [8.057, 10.123, 20.141], [4.336, 9.013, 24.537], [4.336, 7.637, 23.067], [2.972, 9.361, 19.652], [6.298, 1.741, 18.76], [2.585, 10.302, 24.162], [0.585, 10.07, 20.283], [9.586, 10.304, 24.16], [9.627, 7.045, 14.772], [2.584, 1.268, 22.771], [7.835, 6.201, 24.588], [4.33, 6.2, 24.59], [6.088, 9.045, 22.586], [0.869, 3.27, 19.276], [9.584, 6.52, 22.768], [7.79, 3.282, 19.135], [2.392, 1.69, 19.068], [0.833, 6.2, 24.584], [2.584, 6.52, 22.768], [0.831, 3.76, 24.523], [6.084, 6.521, 22.775], [4.351, 1.476, 20.843], [2.578, 3.79, 22.573], [9.582, 5.049, 24.153], [5.572, 9.52, 19.331], [9.584, 9.04, 22.582], [4.706, 7.402, 17.108], [9.584, 6.164, 20.296], [2.58, 5.05, 24.154], [4.333, 2.386, 23.062], [0.63, 5.407, 16.51], [-0.535, 7.316, 18.614], [6.086, 10.303, 24.166], [5.735, 3.966, 19.835], [0.833, 2.385, 23.055], [6.26, 0.534, 20.37], [0.838, 9.011, 24.532], [7.833, 3.762, 24.527], [9.579, 3.791, 22.57], [1.123, 8.58, 19.03], [5.844, 5.662, 17.103], [9.499, 0.792, 20.63], [-0.765, 4.599, 18.651], [6.082, 3.794, 22.576], [6.084, 1.271, 22.777], [7.836, 9.012, 24.54], [2.49, 6.982, 18.886], [1.179, 9.917, 17.476], [6.082, 5.051, 24.159], [6.304, 5.681, 20.768], [2.474, 0.538, 20.628], [6.038, 6.523, 19.013], [7.839, 0.954, 24.588], [4.476, 7.931, 19.001], [0.85, 2.053, 20.996], [4.327, 6.822, 20.919], [3.844, 1.432, 17.135], [7.778, 2.039, 20.993], [2.593, 9.044, 22.581], [7.744, 6.723, 16.798], [7.836, 7.639, 23.068], [7.434, 4.269, 17.428], [4.598, 4.14, 17.351], [2.018, 1.152, 16.456], [7.862, 7.122, 21.007], [0.091, 8.904, 13.104], [8.073, 4.735, 20.49], [0.667, 4.853, 20.635], [8.22, 9.656, 11.954], [2.832, 4.167, 19.552], [6.001, 2.36, 15.442], [2.6, 7.054, 15.466], [3.125, 2.193, 10.737], [7.752, 9.338, 17.54], [8.19, 7.38, 10.614], [9.51, 1.315, 12.753], [2.292, 9.952, 14.971], [9.378, 5.75, 16.766]]}, "run_times": ["melt and quench of 2 cells with the learned potential PET-MAD, 64 runs (161 atoms): 2,244 to 7,553 s each on 4 vCPUs (AMD EPYC, Intel Xeon).", "r²SCAN relaxation, 122 runs (161 atoms): 326 to 2,683 s each on 16 vCPUs (AMD EPYC, Intel Xeon).", "HSE06 single point, 2 runs (161 atoms): 611 to 837 s each on 16 vCPUs (AMD EPYC)."]}